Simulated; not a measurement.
{"formula": "Sr2ZnGa5", "space_group": "Cmcm", "property": "electric field gradients and quadrupole couplings", "method": {"name": "r²SCAN", "program": "dft", "known_error": "In our tests on 74 crystals, 83 quadrupole couplings of various elements lay typically 10% from the measured ones, and within 25% four times in five, though small ones can be far off."}, "notes": ["The gradients are for atoms at rest. Vzz is the tensor's principal value of largest size. A coupling is the size of eQVzz/h, for the isotope's tabulated quadrupole moment Q (Stone, IAEA, INDC(NDS)-0833, 2021). A site's number counts its element's sites in the structure's order."], "caution": "Some of these results are doubtful; see the notes after them.", "structure": {"cell": {"a": 4.319, "b": 18.591, "c": 9.044}, "sites": [["Sr", "4a", 0, 0, 0], ["Sr", "4c", 0, 0.2117, 0.25], ["Zn", "4c", 0, 0.568, 0.25], ["Ga", "4c", 0, 0.4262, 0.25], ["Ga", "8f", 0, 0.1741, 0.6114], ["Ga", "8f", 0, 0.3627, 0.5116]], "relaxed_in": "r²SCAN", "starting_structure": "a calculated one from the Alexandria database"}, "values": {"sites": {"Sr1": {"Vzz_1e21_V_per_m2": 1.46, "asymmetry": 0.24, "isotope": "87Sr", "quadrupole_coupling_size_MHz": 10.8, "highest_NQR_line_MHz": 1.79}, "Sr2": {"Vzz_1e21_V_per_m2": 1.84, "asymmetry": 0.98, "isotope": "87Sr", "quadrupole_coupling_size_MHz": 13.6, "highest_NQR_line_MHz": 2.08}, "Zn": {"Vzz_1e21_V_per_m2": 7.77, "asymmetry": 0.57, "isotope": "67Zn", "quadrupole_coupling_size_MHz": 22.9, "highest_NQR_line_MHz": 6.51}, "Ga1": {"Vzz_1e21_V_per_m2": -6.84, "asymmetry": 0.85, "Vzz_axis": "along c", "isotope": "69Ga", "quadrupole_coupling_size_MHz": 28.3, "highest_NQR_line_MHz": 15.8}, "Ga2": {"Vzz_1e21_V_per_m2": 9.43, "asymmetry": 0.4, "Vzz_axis": "at 70° to its shortest bond (to Ga)", "isotope": "69Ga", "quadrupole_coupling_size_MHz": 39.0, "highest_NQR_line_MHz": 20.0}, "Ga3": {"Vzz_1e21_V_per_m2": 4.67, "asymmetry": 0.09, "Vzz_axis": "at 83° to its shortest bond (to Zn)", "isotope": "69Ga", "quadrupole_coupling_size_MHz": 19.3, "highest_NQR_line_MHz": 9.67}}}, "ground_state": {"method": "r²SCAN", "program": "dft", "energy_above_hull_meV_per_atom": 71, "magnetic_order": "none"}, "notes_on_the_results": {"notes": ["By Löwdin's projections, Ga1's p orbital along the axis of Vzz holds 0.74 electrons, and the two across it 0.70 each on average; Ga2's p orbital along the axis of Vzz holds 0.59 electrons, and the two across it 0.73 each on average; Ga3's p orbital along the axis of Vzz holds 0.74 electrons, and the two across it 0.85 each on average. These counts move charge from anions to cations, so they compare only between sites with like neighbours, and to about 0.03 electron. In our tests an imbalance of under 0.2 electron followed the gradient poorly.", "At Sr1, Sr2 and Zn, a coarser mesh of k-points may change the gradient by up to a quarter, or by 0.04 × 10²¹ V/m² where it is small.", "Where the asymmetry is near 1, Vzz's sign and axis say little."]}, "run_times": {"this_property": ["r²SCAN single point with electric field gradients, 2 runs (16 atoms): 11 s (270 k-points) and 45 s (600 k-points) on 16 vCPUs.", "r²SCAN single point (16 atoms, 270 k-points): 32 s on 16 vCPUs (Intel Xeon).", "Together these used 23 vCPU-minutes."]}}